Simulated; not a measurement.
{"formula": "ZnSi2P3", "space_group": "Imm2", "property": "relaxed structure and formation energy", "method": {"name": "r²SCAN", "program": "dft", "known_error": "On compounds other than oxides and halides in our tests, it missed measured formation enthalpies by 0.06 eV per atom and volumes by 1.6% on average. Its competing phases and elements may have used any of our builds. Put on one zero, their energies agreed within 0.13 meV per atom in nine of ten, but about one magnetic run in fifty ended in another state."}, "notes": ["A learned potential took the relaxation's first steps, and DFT finished it. No distortion of lower symmetry was looked for, except any that an order of spins or orbitals brings, so the crystal may be unstable against one.", "The hull is built from a list of measured and predicted phases of these elements, in the same method. Most of those were relaxed by a learned potential and then loosely by DFT, which in a few left the potential's cell as it was.", "The states at the Fermi level are averaged over about 0.1 eV.", "A label such as P1 counts that element's sites, in the structure's order.", "The formation energy is relative to hcp Zn, diamond Si and black P (measured enthalpies usually start from red P or else from white P, which lies higher).", "Our list of phases has no other structure of this formula, so none was compared."], "structure": {"cell": {"a": 4.094, "b": 11.063, "c": 4.955}, "sites": [["Zn", "2a", 0, 0, 0], ["Si", "4d", 0, 0.3309, 0.003], ["P", "2b", 0, 0.5, 0.2584], ["P", "4d", 0, 0.1721, 0.2902]], "relaxed_in": "r²SCAN", "before_relaxation": {"source": "a calculated one from the Alexandria database", "space_group": "Imm2", "cell": {"a": 4.129, "b": 11.113, "c": 4.974}, "sites": [["Zn", "2a", 0, 0, 0], ["Si", "4d", 0, 0.3303, 0.0032], ["P", "2b", 0, 0.5, 0.2578], ["P", "4d", 0, 0.1726, 0.2932]]}}, "values": {"formation_energy_eV_per_atom": -0.224, "energy_above_hull_meV_per_atom": 106, "cohesive_energy_eV_per_atom": 3.72, "band_gap_eV": 0.0, "states_at_fermi_level_per_eV_per_atom": 0.17, "unenhanced_sommerfeld_coefficient_mJ_per_K2_per_mol_of_atoms": 0.41, "density_g_per_cm3": 3.17, "volume_Å3_per_atom": 18.7, "magnetic_order": "none", "dimensions_of_bonding": 3, "is_polar": true, "nearest_neighbours_Å": {"Si–P": 2.26, "Zn–P": 2.37}, "neighbours": {"Zn": "4 P (2 at 2.37 and 2 at 2.39 Å) [ZnP₄ tetrahedron, angles 106 to 119°]", "Si": "4 P (2 at 2.26 and 2 at 2.30 Å) [SiP₄ tetrahedron, angles 106 to 125°]", "P1": "2 Si at 2.26 Å and 2 Zn at 2.37 Å", "P2": "3 Si (1 at 2.26 and 2 at 2.30 Å) and 1 Zn at 2.39 Å"}, "shortest_distances_of_other_pairs_Å": {"Zn–Si": 3.66, "Si–Si": 3.68}, "lowest_mixture_of_other_formulas": [{"formula": "ZnSiP2", "space_group": "I-42d", "share_of_atoms": 0.667, "formation_energy_eV_per_atom": -0.404, "structure_is_from": "the Materials Project"}, {"formula": "SiP", "space_group": "Cmc2_1", "share_of_atoms": 0.333, "formation_energy_eV_per_atom": -0.182, "structure_is_from": "the Materials Project"}], "energy_above_that_mixture_meV_per_atom": 106}, "notes_on_the_results": {"notes": ["Through its 4 P, Zn shares corners with 2 Zn (Zn–P–Zn 119°) and 10 Si. Through its 4 P, Si shares corners with 5 Zn and 7 Si (Si–P–Si 107 to 125°).", "No moments survive from a start with parallel spins."]}, "run_times": {"relaxation_and_ground_state": ["The learned potential PET-MAD, first guess at the structure, which DFT may not use (6 atoms): 12 s on 4 vCPUs (AMD EPYC).", "r²SCAN single point, 4 runs (6 atoms): from 8 s (320 k-points, light settings) to 24 s (320 k-points, spin-polarised, light settings) on 4 vCPUs (Intel Xeon), summing to 65 s.", "r²SCAN relaxation (6 atoms, 320 k-points, 7 steps): 22 s on 4 vCPUs (Intel Xeon).", "r²SCAN relaxation (6 atoms, 864 k-points, 6 steps): 6 s on 16 vCPUs (AMD EPYC).", "r²SCAN single point with band energies (6 atoms, 432 k-points, bands at 326 k-points): 11 s on 16 vCPUs (Intel Xeon).", "Together these used 11 vCPU-minutes."]}}